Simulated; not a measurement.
{"formula": "Al2CTe", "space_group": "I-42d", "property": "orbital make-up of the electronic states", "method": {"name": "r²SCAN, with Löwdin's projections of the states", "program": "our DFT code", "known_error": "In our tests on 61 crystals, our DFT code and VASP agreed within 0.05 eV on a centre and 1 point on a share nine times in ten, but another choice of orbitals often changes a share by 10 to 60% of itself, and typically moves a centre by 0.1 eV, or by 0.3 for an early metal's d and 0.7 for a metal's p."}, "notes": ["Our DFT code projects the states on free atoms' orbitals, made orthogonal by Löwdin's method, and our own script averages over energy, so counts and shares are approximate.", "A shell's centre is the mean energy of the middle 80% of its filled states, over all its element's atoms, and its marks are the means around their 10% and 90% points. Its count includes its share of the bonds, so a formally empty shell has one too.", "Energies are from the valence-band top, and states are counted down to −17 eV. A shell may have gaps between its marks, so its centre is a mean and needn't be a level. Weight in a distant band can pull a mark far out, and the centre too.", "The shares of the highest filled and the lowest empty state are means over any states that are degenerate with them. Those within 0.3 eV can differ, since a flatter band nearby can outweigh that state.", "The rest of the states lies in shells that aren't named, such as most elements' outer s, or in no orbital, as between the atoms.", "These states are calculated without spin–orbit coupling, which would split Te 5p.", "The remaining notes are on the crystal's structure and ground state.", "With spin–orbit coupling a gap in r²SCAN is usually too narrow, so it needn't be nearer the real one than the gap without."], "caution": "The crystal's structure or ground state is in some doubt; see the notes after the results.", "values": {"filled_shells": {"Al 3p": {"electrons_per_atom": 1.6, "centre_eV": null, "lower_mark_eV": null, "upper_mark_eV": -1.2}, "C 2p": {"electrons_per_atom": 3.9, "centre_eV": -2.5, "lower_mark_eV": -5.2, "upper_mark_eV": -0.7}, "Te 5s": {"electrons_per_atom": 1.6, "centre_eV": -11.09, "lower_mark_eV": -12.3, "upper_mark_eV": -6.9}, "Te 5p": {"electrons_per_atom": 4.4, "centre_eV": -2.62, "lower_mark_eV": -5.4, "upper_mark_eV": -0.5}}, "shares_within_0.3_eV_of_the_valence_band_top_percent": {"Te 5p": 50, "C 2p": 38, "Al 3p": 10, "the rest": 3}, "shares_within_0.3_eV_of_the_conduction_band_bottom_percent": {"Al 3p": 77, "Te 5s": 9, "Te 5p": 1, "C 2p": 1, "the rest": 11}, "shares_of_the_highest_filled_state_percent": {"Te 5p": 53, "C 2p": 37, "Al 3p": 7, "the rest": 3}, "shares_of_the_lowest_empty_state_percent": {"Al 3p": 80, "Te 5s": 10, "the rest": 10}}, "structure": {"cell": {"a": 5.453, "c": 10.042}, "sites": [["Al", "8d", 0.1352, 0.25, 0.125], ["C", "4a", 0, 0, 0], ["Te", "4b", 0, 0, 0.5]], "relaxed_in": "r²SCAN", "starting_structure": "a calculated one from the Alexandria database"}, "ground_state": {"method": "r²SCAN", "program": "our DFT code", "energy_above_hull_meV_per_atom": 103, "magnetic_order": "none"}, "notes_on_the_results": {"notes": ["Part of Al 3p lies far down, among the s bands, which pull its lower mark down to −11.4 eV, and can pull its centre too, which comes out at −5.27 eV, so neither is given as a value.", "The remaining notes are on the crystal's structure and ground state.", "Without spin–orbit coupling, a narrow gap in r²SCAN of a compound of Sb, Te, Hg or Tl can be too wide as well as too narrow."]}, "run_times": {"this_property": ["Our DFT code, r²SCAN single point with density of states (8 atoms, 6×6×6 k-mesh, 12×12×12 k-mesh for the density of states): 11 s on 16 vCPUs (AMD EPYC)."]}}